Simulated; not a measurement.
{"formula": "Mg3PtO2(BO3)2", "space_group": "C2/m", "property": "phonon spectrum", "method": {"name": "harmonic phonons by finite displacements in r²SCAN", "program": "The DFT code for the forces and phonopy 4.13 for the interpolation, with our own scripts for the force constants and sums", "known_error": "In our tests of r²SCAN on insulators without moments, the highest optical frequency at Γ, without any longitudinal shift, was typically 1.3% from the measured one (91 crystals) and the entropy at 298 K 1.2% (62), with nine in ten within about 6 and 4%, but one soft polar mode was 30% too low."}, "notes": ["The force constants are from frozen waves at 12 distinct wavevectors, on a superlattice that is at least 10 Å across.", "The LO–TO splitting is from Born charges and ε∞ found by perturbation theory with r²SCAN.", "The optical frequencies at Γ are without the shift of the longitudinal modes.", "The sums over the modes are given whether or not the crystal survives to each temperature, and leave out anharmonicity and thermal expansion.", "An instability between the calculated wavevectors could be missed, as could a weak one to a uniform strain.", "The Debye temperature is that of a Debye spectrum with the same mean frequency, and can lie far from the usual one, which rests on the sound waves.", "The dispersion's lines are in the reciprocal axes of the conventional cell, and run from Γ up to the wave that doubles the primitive cell. A point with * is interpolated, which is least sure for the lowest branches, and can make a real mode imaginary. At ζ = 0 the longitudinal modes have their shift for that direction.", "Wavevectors q are in the reciprocal axes of the conventional cell.", "The values leave out spin–orbit coupling.", "The remaining notes are on the crystal's structure and ground state.", "In our tests on compounds of Rh, Ir, Pd, Pt or Au with oxygen or a halogen, the gap in r²SCAN was typically 30 to 50% narrower than HSE06's, which may itself be too wide."], "values": {"has_imaginary_modes": false, "highest_frequency_cm-1": 1549, "optical_frequencies_at_gamma_cm-1": [95, 151, 166, 181, 201, 225, 230, 257, 277, 292, 313, 318, 326, 362, 362, 366, 379, 399, 403, 407, 417, 434, 542, 570, 573, 601, 609, 637, 662, 674, 685, 707, 708, 914, 932, 1124, 1240, 1423, 1440], "highest_longitudinal_frequency_at_gamma_cm-1": 1501, "frequencies_at_zone_boundary_cm-1": {"q = (1, 0, 0)": [44, 63, 83, 107, 132, 166, 189, 207, 226, 229, 241, 259, 275, 315, 328, 330, 361, 369, 376, 396, 404, 410, 416, 434, 467, 545, 570, 573, 602, 617, 648, 659, 666, 691, 706, 708, 925, 936, 1230, 1239, 1426, 1439], "q = (0, 0, 1/2)": [82, 109, 136, 139, 155, 159, 192, 218, 240, 252, 263, 275, 297, 326, 330, 336, 340, 368, 379, 380, 390, 396, 417, 453, 516, 522, 570, 574, 604, 613, 627, 649, 668, 701, 706, 708, 917, 938, 1132, 1164, 1451, 1549], "q = (1, 0, 1/2)": [92, 120, 124, 130, 157, 158, 176, 215, 220, 252, 257, 296, 302, 324, 327, 340, 369, 377, 380, 381, 389, 402, 416, 419, 510, 523, 570, 574, 610, 614, 632, 632, 683, 705, 706, 708, 925, 925, 1132, 1160, 1461, 1534], "q = (1/2, 1/2, 1/2)": [151, 170, 216, 227, 234, 245, 248, 263, 268, 277, 310, 320, 333, 335, 358, 362, 379, 384, 398, 407, 417, 419, 420, 436, 460, 540, 545, 549, 597, 604, 622, 626, 659, 688, 775, 775, 901, 910, 1108, 1123, 1425, 1426], "q = (1/2, 1/2, 0)": [155, 181, 195, 228, 236, 238, 242, 253, 254, 276, 291, 310, 318, 342, 343, 362, 373, 380, 393, 404, 411, 415, 430, 446, 507, 512, 542, 549, 598, 619, 624, 627, 660, 679, 776, 777, 906, 917, 1123, 1156, 1397, 1397]}, "dispersion_cm-1": {"(ζ, 0, 0)": {"ζ = 0": [0, 0, 0, 95, 151, 166, 181, 207, 225, 230, 257, 277, 307, 318, 323, 326, 362, 363, 366, 379, 402, 403, 417, 434, 480, 543, 570, 573, 601, 623, 637, 664, 674, 685, 707, 708, 930, 932, 1229, 1240, 1425, 1440], "ζ = 1/2*": [30, 42, 71, 89, 142, 166, 186, 205, 225, 230, 258, 271, 276, 317, 325, 333, 359, 368, 378, 384, 403, 404, 419, 432, 475, 544, 570, 573, 601, 620, 642, 662, 670, 689, 707, 708, 927, 935, 1229, 1239, 1426, 1439], "ζ = 1": [44, 63, 83, 107, 132, 166, 189, 207, 226, 229, 241, 259, 275, 315, 328, 330, 361, 369, 376, 396, 404, 410, 416, 434, 467, 545, 570, 573, 602, 617, 648, 659, 666, 691, 706, 708, 925, 936, 1230, 1239, 1426, 1439]}, "(0, ζ, 0)": {"ζ = 0": [0, 0, 0, 96, 151, 166, 181, 201, 225, 239, 257, 277, 292, 313, 318, 326, 362, 362, 379, 397, 399, 407, 414, 417, 434, 542, 573, 601, 609, 630, 637, 662, 674, 685, 708, 754, 914, 932, 1124, 1240, 1423, 1440], "ζ = 1/2*": [155, 181, 195, 229, 232, 238, 245, 253, 260, 269, 296, 303, 323, 343, 343, 364, 369, 383, 392, 404, 408, 423, 426, 445, 507, 512, 541, 549, 598, 619, 624, 626, 660, 679, 776, 777, 906, 917, 1123, 1156, 1397, 1397], "ζ = 1": [44, 63, 83, 107, 132, 166, 189, 207, 226, 229, 241, 259, 275, 315, 328, 330, 361, 369, 376, 396, 404, 410, 416, 434, 467, 545, 570, 573, 602, 617, 648, 659, 666, 691, 706, 708, 925, 936, 1230, 1239, 1426, 1439]}, "(0, 0, ζ)": {"ζ = 0": [0, 0, 0, 95, 151, 166, 181, 201, 225, 230, 257, 277, 292, 314, 318, 326, 362, 366, 376, 379, 403, 404, 417, 434, 467, 570, 573, 581, 601, 614, 637, 669, 674, 687, 707, 708, 920, 932, 1128, 1240, 1440, 1501], "ζ = 1/4*": [51, 72, 104, 112, 164, 190, 193, 212, 223, 234, 255, 272, 289, 305, 310, 341, 362, 369, 375, 379, 394, 407, 420, 457, 467, 563, 570, 573, 603, 611, 636, 654, 671, 696, 706, 708, 917, 936, 1128, 1203, 1444, 1528], "ζ = 1/2": [82, 109, 136, 139, 155, 159, 192, 218, 240, 252, 263, 275, 297, 326, 330, 336, 340, 368, 379, 380, 390, 396, 417, 453, 516, 522, 570, 574, 604, 613, 627, 649, 668, 701, 706, 708, 917, 938, 1132, 1164, 1451, 1549]}}, "density_of_states": {"bin_width_cm-1": 100, "percent_of_modes": [2, 9, 18, 20, 11, 9, 13, 5, 0, 5, 0, 4, 0, 0, 4, 0]}, "mean_frequency_cm-1": 512, "mean_frequency_by_element_cm-1": {"Mg": 323, "Pt": 209, "B": 898, "O": 525}, "debye_temperature_of_the_mean_frequency_K": 983, "widest_gap_cm-1": 169, "branch_groups": [{"branches": 36, "range_cm-1": [0, 777], "kinetic_energy_percent": {"O": 58, "Mg": 25}}, {"branches": 2, "range_cm-1": [901, 939], "kinetic_energy_percent": {"O": 88, "B": 11}}, {"branches": 2, "range_cm-1": [1108, 1240], "kinetic_energy_percent": {"B": 59, "O": 41}}, {"branches": 2, "range_cm-1": [1397, 1549], "kinetic_energy_percent": {"B": 73, "O": 27}}], "zero_point_energy_meV_per_atom": 95.3, "vibrational_free_energy_meV_per_atom": {"50 K": 95, "100 K": 95, "200 K": 90, "298 K": 79, "600 K": 15, "1000 K": -120}, "vibrational_entropy_J_per_K_mol_atoms": {"50 K": 0.4, "100 K": 2.1, "200 K": 7.7, "298 K": 13.2, "600 K": 26.5, "1000 K": 38.1}, "isochoric_heat_capacity_J_per_K_mol_atoms": {"50 K": 1.1, "100 K": 4.6, "200 K": 11.7, "298 K": 16.0, "600 K": 21.5, "1000 K": 23.5}, "isochoric_specific_heat_at_298_K_J_per_g_K": 0.536, "mean_on_site_force_constant_N_per_m": {"Mg": 167, "Pt": 740, "B": 622, "O": 329}, "rms_displacement_along_one_axis_at_298_K_Å": {"Mg": 0.072, "Pt": 0.049, "B": 0.066, "O": 0.071}, "rms_displacement_along_one_axis_at_0_K_Å": {"Mg": 0.05, "Pt": 0.024, "B": 0.05, "O": 0.052}, "rms_displacement_by_axis_at_298_K_Å": {"Mg": {"a": 0.073, "b": 0.073, "c": 0.069}, "Pt": {"a": 0.05, "b": 0.048, "c": 0.049}, "B": {"a": 0.065, "b": 0.071, "c": 0.061}, "O": {"a": 0.069, "b": 0.079, "c": 0.065}}}, "structure": {"cell": {"a": 16.818, "b": 3.118, "c": 5.214, "beta": 90.37}, "sites": [["Mg", "2a", 0, 0, 0], ["Mg", "4i", 0.185, 0, 0.3338], ["Pt", "2d", 0, 0.5, 0.5], ["B", "4i", 0.3503, 0, 0.1572], ["O", "4i", 0.0589, 0, 0.342], ["O", "4i", 0.3088, 0, 0.38], ["O", "4i", 0.3223, 0, 0.9164], ["O", "4i", 0.4363, 0, 0.1704]], "relaxed_in": "r²SCAN", "starting_structure": "a calculated one from the Open Quantum Materials Database"}, "ground_state": {"method": "r²SCAN", "program": "dft", "energy_above_hull_meV_per_atom": 0, "magnetic_order": "none"}, "notes_on_the_results": {"notes": ["The zone's boundary is listed only where a wave doubles the cell. The softest mode there has 66% of its kinetic energy on Pt, 22% on O and 10% on Mg, and moves the atoms mostly along b."]}, "run_times": {"this_property": ["r²SCAN single point (14 atoms, 192 k-points): 18 s on 4 vCPUs (AMD EPYC).", "r²SCAN single point, 221 runs: from 9 s (14 atoms, 192 k-points) to 63 s (84 atoms, 32 k-points) on 16 vCPUs, summing to 99 min.", "r²SCAN DFPT permittivity and Born charges with their ground state (14 atoms, 135 k-points, further k-points of its own for the field's response): 16 s on 16 vCPUs (AMD EPYC).", "phonopy, phonon spectrum and thermal properties from given force constants (14 atoms): 7 s on 4 vCPUs (AMD EPYC).", "phonopy, phonon density of states from given force constants (14 atoms): 4 s on 4 vCPUs (AMD EPYC).", "phonopy, phonon dispersion from given force constants (14 atoms): 2 s on 4 vCPUs (AMD EPYC).", "Together these used 27 vCPU-hours."]}}